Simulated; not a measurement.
{"formula": "Au8Zn2Al", "space_group": "C2/m", "property": "electric field gradients and quadrupole couplings", "method": {"name": "r²SCAN", "program": "dft", "known_error": "These runs use's own PAW data, which differ from the ground state's."}, "notes": ["The gradients are for atoms at rest. Vzz is the tensor's principal value of largest size. A coupling is the size of eQVzz/h, for the isotope's tabulated quadrupole moment Q (Stone, IAEA, INDC(NDS)-0833, 2021). A site's number counts its element's sites in the structure's order.", "Spin–orbit coupling is left out, which can move the gradients at and beside Au. In our tests it moved some heavy elements' by next to nothing, and Bi's in Bi₂Se₃ by over half."], "caution": "Some of these results are doubtful; see the notes after them.", "values": {"sites": {"Au1": {"Vzz_1e21_V_per_m2": 13.2, "asymmetry": 0.23, "Vzz_axis": "at 84° to its shortest bond (to Al)", "isotope": "197Au", "quadrupole_coupling_size_MHz": 174, "highest_NQR_line_MHz": 87.9}, "Au2": {"Vzz_1e21_V_per_m2": 6.11, "asymmetry": 0.79, "Vzz_axis": "at 63° to its shortest bond (to Al)", "isotope": "197Au", "quadrupole_coupling_size_MHz": 80.8, "highest_NQR_line_MHz": 44.3}, "Au3": {"Vzz_1e21_V_per_m2": -7.4, "asymmetry": 0.42, "Vzz_axis": "towards a neighbouring Au", "isotope": "197Au", "quadrupole_coupling_size_MHz": 97.9, "highest_NQR_line_MHz": 50.4}, "Au4": {"Vzz_1e21_V_per_m2": 17.4, "asymmetry": 0.18, "Vzz_axis": "at 51° to its shortest bond (to Al)", "isotope": "197Au", "quadrupole_coupling_size_MHz": 230, "highest_NQR_line_MHz": 115}, "Zn": {"Vzz_1e21_V_per_m2": -3.75, "asymmetry": 0.8, "isotope": "67Zn", "quadrupole_coupling_size_MHz": 11.1, "highest_NQR_line_MHz": 3.02}, "Al": {"Vzz_1e21_V_per_m2": 2.21, "asymmetry": 0.82, "isotope": "27Al", "quadrupole_coupling_size_MHz": 7.82, "highest_NQR_line_MHz": 2.13}}}, "structure": {"cell": {"a": 14.645, "b": 4.29, "c": 6.473, "beta": 113.69}, "sites": [["Au", "4i", 0.1174, 0, 0.428], ["Au", "4i", 0.1564, 0, 0.9038], ["Au", "4i", 0.3213, 0, 0.7763], ["Au", "4i", 0.4832, 0, 0.249], ["Zn", "4i", 0.309, 0, 0.3235], ["Al", "2a", 0, 0, 0]], "relaxed_in": "r²SCAN", "starting_structure": "a calculated one from the Alexandria database"}, "ground_state": {"method": "r²SCAN", "program": "dft", "energy_above_hull_meV_per_atom": 15, "magnetic_order": "none"}, "notes_on_the_results": {"notes": ["At Au2, a coarser mesh of k-points changes the gradient by 6%.", "By Löwdin's projections in the DFT code, Au1's d orbitals hold 9.74 electrons, and dxy + dx²−y² − (dxz + dyz)/2 − dz² is −0.07, with z along the axis of Vzz; Au3's d orbitals hold 9.77 electrons, and dxy + dx²−y² − (dxz + dyz)/2 − dz² is +0.02, with z along the axis of Vzz; Au4's d orbitals hold 9.74 electrons, and dxy + dx²−y² − (dxz + dyz)/2 − dz² is −0.03, with z along the axis of Vzz. These counts move charge from anions to cations, so they compare only between sites with like neighbours, and to about 0.03 electron. A positive imbalance makes Vzz more positive, but uneven p orbitals, which aren't counted, often outweigh it.", "The gradient at Au1, Au2, Au3 and Au4 is less sure than the known error says. Those of linear gold(I) were 11 to 38% too small, and those of square-planar gold(III) up to 1.9 mm/s off, most of all where the measured one is near zero.", "At Zn and Al, a coarser mesh of k-points may change the gradient by up to a quarter, or by 0.04 × 10²¹ V/m² where it is small.", "Where the asymmetry is near 1, Vzz's sign and axis say little."]}, "run_times": {"this_property": ["r²SCAN single point with electric field gradients (11 atoms, 1,024 k-points): 43 s on 16 vCPUs (Intel Xeon).", "r²SCAN single point with electric field gradients on a coarser k-mesh as a check (11 atoms, 480 k-points): 55 s on 4 vCPUs (Intel Xeon).", "r²SCAN single point (11 atoms, 480 k-points): 20 s on 16 vCPUs (AMD EPYC).", "Together these used 20 vCPU-minutes."]}}